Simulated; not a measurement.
{"formula": "Rb2LiVO4", "space_group": "Cmc2_1", "property": "spin–orbit splittings at the band edges", "method": {"name": "r²SCAN with spin–orbit coupling", "program": "dft", "known_error": "In our tests on 11 semiconductors with no atom heavier than tellurium, r²SCAN's split-off energies were typically 5% under the measured ones (in Carrier and Wei, arXiv:cond-mat/0403409), while its gaps are usually too narrow, and its spin splittings have had only one test against measurement (Sakano et al., arXiv:1205.3005)."}, "notes": ["The bands, and so the gap, were made self-consistent with spin–orbit coupling, with no atom moved.", "Coordinates of k are in the reciprocal axes of the conventional cell.", "The remaining notes are on the crystal's structure and ground state.", "In a chromate or an alkali metal's vanadate, the gap in r²SCAN can be too wide, as four were by 15 to 23% in our tests."], "structure": {"cell": {"a": 5.859, "b": 11.684, "c": 7.878}, "sites": [["Rb", "4a", 0, 0.062, 0], ["Rb", "4a", 0, 0.3952, 0.1402], ["Li", "4a", 0, 0.2012, 0.4188], ["V", "4a", 0, 0.3091, 0.7008], ["O", "4a", 0, 0.1638, 0.6674], ["O", "4a", 0, 0.3656, 0.5002], ["O", "8b", 0.2385, 0.3535, 0.8074]], "relaxed_in": "r²SCAN", "starting_structure": "a measured one from the Crystallography Open Database"}, "values": {"r²SCAN_gap_without_the_coupling_eV": 4.39, "r²SCAN_gap_with_the_coupling_eV": 4.39, "valence_top_at": "zone-boundary point k = (0, 1, 0)", "conduction_bottom_at": "zone-boundary point k = (0.5, 0.5, 0)", "valence_spin_splitting_meV": 0, "valence_spin_splitting_coefficient_α_eV_Å": "under 0.05", "conduction_spin_splitting_meV": 0, "conduction_spin_splitting_coefficient_α_eV_Å": "under 0.05"}, "measured": ["Measured: band gap 3.8 eV (orthorhombic Cmc21, powder, UV-vis-NIR diffuse reflectance).", "Measured: optical gap 3.8 eV (at an unstated temperature, by diffuse reflectance, on a polycrystalline sample)."], "ground_state": {"method": "r²SCAN", "program": "dft", "energy_above_hull_meV_per_atom": 0, "magnetic_order": "none"}, "notes_on_the_results": {"notes": ["Without the coupling, neither edge is a threefold level that lies clear of the other bands, so no split-off energy is given.", "Spins at the valence edge: the band's two branches lie within 1 meV of each other. Near the zone-boundary point k = (0, 1, 0) they have no splitting that is linear in k, or one with a coefficient under 0.05 eV Å.", "Spins at the conduction edge: the band's two branches lie within 1 meV of each other. Near the zone-boundary point k = (0.5, 0.5, 0) they have no splitting that is linear in k, or one with a coefficient under 0.05 eV Å. The fit gives about 0.008, which is too small to be resolved here."]}, "run_times": {"this_property": ["r²SCAN+SOC single point with band energies (16 atoms, 45 k-points, with a search for the band edges over many further k-points): 62 s on 16 vCPUs (AMD EPYC)."]}}